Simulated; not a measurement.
{"guest": "H", "face": "Al(111)", "about": "H on the face and between the atoms under it. That bears on whether it gathers at the face of a growing film of Al, or is buried in it.", "coverage": "1 H atom in the cell, or 2.0 on each nm²", "method": "Plane-wave PAW DFT in VASP 6.6.1, with its usual datasets at 450 eV. rev-vdW-DF2 made the structures, from the proposals of the learned potential PET-MAD. RPBE, BEEF-vdW and r²SCAN+rVV10 are single points on those, with all lengths scaled to each one's own lattice. The face is an ideal one, in a small cell with no other defect, and energies are electronic unless they say otherwise. The slab is Al42, 11.7 Å thick with its lowest 14 atoms held, in a cell of 0.49 nm² by 25.2 Å. Its k-mesh is 3×3 for structures and 7×7 for energies, which are extrapolated from a Gaussian smearing of 0.2 eV, and have a dipole correction. The slab's runs have no spin, and each state was tested for a magnet from one start in rev-vdW-DF2. Against rev-vdW-DF2's, lengths are +0.6% in RPBE, -0.4% in BEEF-vdW, -1.3% in r²SCAN+rVV10. A depth is measured from the surface that a ball of radius 4 Å traces as it rolls over the film's nuclei. An atom is on the face where that is negative, shallow down to 2.15 Å, and deep from there to 4.3 Å.", "search": "PET-MAD relaxed 138 starts of the atom, on the face and under it, and found 9 minima that leave the other atoms on their sites. DFT relaxed the lowest few of each zone, and also started in up to three shallow holes where PET-MAD has no minimum. A zone's state is the lowest that ended there. Any structure in which whole planes of the film had slid was set aside, even if lower, since these values are for the unfaulted film. PET-MAD then tried 10 bands between near minima, and 48 pushes of the atom. A top is the highest saddle that DFT converged on the lowest route that was found between two states, and was followed down on both sides. A route may begin at any site on the face whose depth is less than −0.8 Å, since moves along the face are taken to be easier. A lower state or route may exist, and a hop this near the face needn't have the bulk's barrier.", "known_errors": ["Our check against measurements, mostly quoted ones, had only lone atoms in pure metals, with no halogen and only two on a lattice site. It added the interstitials' zero-point energies. For the deepest H's energy against the enthalpy of solution in the bulk, in 14 cases (H), rev-vdW-DF2 was off by a mean 0.11 eV (24% of their mean size), and by 21% in the changes between them, which met our mark. The first figure is 42% in RPBE, 52% in BEEF-vdW and 23% in r²SCAN+rVV10. For the face's state against the deepest, beside the enthalpy of segregation, in 15 cases (C, S, Si and H), rev-vdW-DF2 was off by a mean 0.29 eV (23% of their mean size), and by 56% in the changes between them, which missed our mark. The first figure is 25% in RPBE, 25% in BEEF-vdW and 30% in r²SCAN+rVV10. Those on a lattice site were off by 0.70 eV (50%) and 0.75 eV (79%), against measurements that we had marked beforehand as weak.", "For the barriers against measured ones, most of which are of diffusion in the bulk and were set beside the inner hop's, in 15 cases (C, H, N and O), rev-vdW-DF2 was off by a mean 0.24 eV (18% of their mean size), and by 34% in the changes between them, which missed our mark. The first figure is 17% in RPBE, 19% in BEEF-vdW and 19% in r²SCAN+rVV10.", "In random samples, the differences between a case's states and tops moved by a mean 0.01 eV (1% of their mean size) and at most 0.10 eV, in 174 cases, with two more k-points each way in rev-vdW-DF2. Lone atoms' formation energies then moved by a mean 0.01 eV (1% of their mean size) and at most 0.14 eV, in 171 cases. The Bader charges' grid wasn't tested.", "Our DFT code, a second code with its own datasets, differed on the energies between states and tops by a mean 0.02 eV (1% of their mean size) and at most 0.14 eV, in 122 cases, and in r²SCAN+rVV10 by a mean 0.02 eV (1% of their mean size) and at most 0.15 eV, in 122 cases. It didn't repeat the formation energies.", "On lattice sites, a larger slab moved those differences in rev-vdW-DF2 by a mean 0.11 eV (13% of their mean size) and at most 0.53 eV, in 18 cases, and the formation energies by a mean 0.09 eV (5% of their mean size) and at most 0.59 eV, in 20 cases.", "Between the atoms, a larger slab moved those differences in rev-vdW-DF2 by a mean 0.08 eV (4% of their mean size) and at most 0.37 eV, in 9 cases, and the formation energies by a mean 0.05 eV (4% of their mean size) and at most 0.20 eV, in 9 cases.", "With three times the starts, on the same potential, 1 of 119 states and 1 of 15 tops were new or over 0.05 eV lower."], "states": {"on the face": {"formation_energy_eV": {"from": "½ H2, in the gas", "rev-vdW-DF2": 0.23, "RPBE": 0.35, "BEEF-vdW": 0.35, "r²SCAN+rVV10": 0.21, "range": "0.14 eV, 49% of their mean size", "signs": "agree"}, "in_rev-vdW-DF2": {"depth_Å": -1.19, "height_over_the_clean_face's_outermost_atoms_Å": 0.74, "nearest_neighbours_Å": {"Al": [1.92, 1.92, 1.92]}, "bader_charge_e": -0.91, "largest_move_of_a_film_atom_Å": 0.12, "strain_energy_of_the_film_without_its_guests_on_the_structures_mesh_eV": 0.07, "wavenumbers_cm-1": "624 626 779", "it_and_its_neighbours_Å": "H 0.00 0.00 0.74; Al -1.71 0.33 -0.07; Al 1.14 1.31 -0.06; Al 0.57 -1.65 -0.06"}}, "shallow": {"formation_energy_eV": {"from": "½ H2, in the gas", "rev-vdW-DF2": 0.63, "RPBE": 0.82, "BEEF-vdW": 0.84, "r²SCAN+rVV10": 0.74, "range": "0.21 eV, 28% of their mean size", "signs": "agree"}, "energy_over_that_on_the_face_eV": {"rev-vdW-DF2": 0.4, "RPBE": 0.47, "BEEF-vdW": 0.49, "r²SCAN+rVV10": 0.52, "range": "0.12 eV, 26% of their mean size", "signs": "agree"}, "in_rev-vdW-DF2": {"depth_Å": 1.71, "height_over_the_clean_face's_outermost_atoms_Å": -1.63, "nearest_neighbours_Å": {"Al": [1.89, 1.92, 1.92, 1.92]}, "bader_charge_e": -1.04, "largest_move_of_a_film_atom_Å": 0.27, "strain_energy_of_the_film_without_its_guests_on_the_structures_mesh_eV": 0.17, "wavenumbers_cm-1": "702 704 824", "it_and_its_neighbours_Å": "H 0.00 0.00 -1.63; Al 0.00 0.00 0.26; Al -1.72 0.32 -2.42; Al 1.14 1.33 -2.42; Al 0.58 -1.65 -2.42"}}, "deep": {"formation_energy_eV": {"from": "½ H2, in the gas", "rev-vdW-DF2": 0.57, "RPBE": 0.76, "BEEF-vdW": 0.78, "r²SCAN+rVV10": 0.64, "range": "0.21 eV, 31% of their mean size", "signs": "agree"}, "energy_over_that_on_the_face_eV": {"rev-vdW-DF2": 0.34, "RPBE": 0.4, "BEEF-vdW": 0.43, "r²SCAN+rVV10": 0.43, "range": "0.09 eV, 22% of their mean size", "signs": "agree"}, "in_rev-vdW-DF2": {"depth_Å": 2.65, "height_over_the_clean_face's_outermost_atoms_Å": -2.98, "nearest_neighbours_Å": {"Al": [1.88, 1.88, 1.88, 1.88]}, "bader_charge_e": -1.09, "largest_move_of_a_film_atom_Å": 0.16, "strain_energy_of_the_film_without_its_guests_on_the_structures_mesh_eV": 0.17, "wavenumbers_cm-1": "860 865 903", "it_and_its_neighbours_Å": "H 0.00 0.00 -2.98; Al -0.58 1.67 -2.35; Al 1.74 -0.33 -2.35; Al -1.15 -1.34 -2.35; Al 0.00 0.00 -4.86"}}}, "barriers": {"rates": "By transition-state theory for one atom, at kT/h over the highest in free energy of the top and the two states, with no tunnelling or count of equivalent paths. Only that atom vibrates, harmonically and as in rev-vdW-DF2, with modes under 50 cm⁻¹ raised to that. At a top it has the two modes across its own motion.", "°C": [200, 300, 400], "from the face to the shallow state": {"route": "PET-MAD's route has 2 saddles, of which DFT tried the highest 2. DFT tried the tops of 2 routes.", "inward": {"barrier_eV": {"rev-vdW-DF2": 0.55, "RPBE": 0.58, "BEEF-vdW": 0.63, "r²SCAN+rVV10": 0.63, "range": "0.08 eV, 13% of their mean size"}, "rev-vdW-DF2_zero_point_change_to_the_top_eV": -0.05, "rev-vdW-DF2_prefactor_at_300_°C_per_s": "1.1e+13", "log10_rate_constant_per_s": {"rev-vdW-DF2": [7.7, 8.7, 9.4], "RPBE": [7.4, 8.4, 9.1], "BEEF-vdW": [6.8, 8.0, 8.8], "r²SCAN+rVV10": [6.8, 7.9, 8.7], "range": [0.9, 0.8, 0.7]}}, "outward": {"barrier_eV": {"rev-vdW-DF2": 0.15, "RPBE": 0.11, "BEEF-vdW": 0.14, "r²SCAN+rVV10": 0.11, "range": "0.04 eV, 31% of their mean size"}, "rev-vdW-DF2_zero_point_change_to_the_top_eV": -0.06, "rev-vdW-DF2_prefactor_at_300_°C_per_s": "1.2e+13", "log10_rate_constant_per_s": {"rev-vdW-DF2": [12.1, 12.3, 12.5], "RPBE": [12.5, 12.7, 12.8], "BEEF-vdW": [12.2, 12.4, 12.6], "r²SCAN+rVV10": [12.5, 12.7, 12.8], "range": [0.4, 0.4, 0.3]}}, "top_in_rev-vdW-DF2": {"depth_Å": 0.98, "height_over_the_clean_face's_outermost_atoms_Å": -1.24, "nearest_neighbours_Å": {"Al": [1.87, 1.92, 1.93]}, "bader_charge_e": -1.07, "largest_move_of_a_film_atom_Å": 0.17, "strain_energy_of_the_film_without_its_guests_on_the_structures_mesh_eV": 0.09, "wavenumbers_cm-1": "459 739", "it_and_its_neighbours_Å": "H 0.00 0.00 -1.24; Al 0.41 -1.17 0.16; Al 1.51 0.13 -2.43; Al -1.26 -0.84 -2.43"}, "minima_on_its_two_sides_in_rev-vdW-DF2": {"outer": {"is": "on the face", "depth_Å": -1.18, "eV_against_the_top_on_the_structures_mesh": -0.55}, "inner": {"is": "shallow", "depth_Å": 1.71, "eV_against_the_top_on_the_structures_mesh": -0.16}}}, "from the shallow state to the deep state": {"route": "PET-MAD's route has 2 saddles, of which DFT tried the highest 2. DFT tried the tops of 2 routes.", "inward": {"barrier_eV": {"rev-vdW-DF2": 0.26, "RPBE": 0.25, "BEEF-vdW": 0.27, "r²SCAN+rVV10": 0.28, "range": "0.03 eV, 11% of their mean size"}, "rev-vdW-DF2_zero_point_change_to_the_top_eV": -0.01, "rev-vdW-DF2_prefactor_at_300_°C_per_s": "8.3e+12", "log10_rate_constant_per_s": {"rev-vdW-DF2": [10.2, 10.7, 11.0], "RPBE": [10.3, 10.8, 11.1], "BEEF-vdW": [10.1, 10.6, 11.0], "r²SCAN+rVV10": [10.0, 10.5, 10.9], "range": [0.3, 0.3, 0.2]}}, "outward": {"barrier_eV": {"rev-vdW-DF2": 0.32, "RPBE": 0.31, "BEEF-vdW": 0.33, "r²SCAN+rVV10": 0.38, "range": "0.07 eV, 21% of their mean size"}, "rev-vdW-DF2_zero_point_change_to_the_top_eV": -0.03, "rev-vdW-DF2_prefactor_at_300_°C_per_s": "9.7e+12", "log10_rate_constant_per_s": {"rev-vdW-DF2": [9.9, 10.4, 10.9], "RPBE": [9.9, 10.5, 10.9], "BEEF-vdW": [9.7, 10.3, 10.8], "r²SCAN+rVV10": [9.2, 9.9, 10.4], "range": [0.7, 0.6, 0.5]}}, "top_in_rev-vdW-DF2": {"depth_Å": 2.53, "height_over_the_clean_face's_outermost_atoms_Å": -2.56, "nearest_neighbours_Å": {"Al": [1.8, 1.8, 1.8]}, "bader_charge_e": -1.05, "largest_move_of_a_film_atom_Å": 0.16, "strain_energy_of_the_film_without_its_guests_on_the_structures_mesh_eV": 0.18, "wavenumbers_cm-1": "1061 1073", "it_and_its_neighbours_Å": "H 0.00 0.00 -2.56; Al 1.16 1.36 -2.38; Al 0.59 -1.69 -2.38; Al -1.76 0.33 -2.38"}, "minima_on_its_two_sides_in_rev-vdW-DF2": {"outer": {"is": "shallow", "depth_Å": 1.7, "eV_against_the_top_on_the_structures_mesh": -0.17}, "inner": {"is": "deep", "depth_Å": 3.09, "eV_against_the_top_on_the_structures_mesh": -0.05}}}}, "run_times": ["rev-vdW-DF2 single points on a crystal at several volumes in VASP (1 atoms): 364 s on 16 vCPUs (AMD EPYC).", "RPBE single points on a crystal at several volumes in VASP (1 atoms): 19 s on 16 vCPUs (AMD EPYC).", "BEEF-vdW single points on a crystal at several volumes in VASP (1 atoms): 347 s on 16 vCPUs (AMD EPYC).", "r²SCAN+rVV10 single points on a crystal at several volumes in VASP (1 atoms): 100 s on 16 vCPUs (AMD EPYC).", "a search with the learned potential PET-MAD, 6 runs (42 to 43 atoms): 17 to 318 s each on 16 vCPUs (AMD EPYC, Intel Xeon).", "rev-vdW-DF2 relaxation of a slab in VASP, with the learned potential PET-MAD choosing the steps, 12 runs (42 to 43 atoms): 131 to 486 s each on 16 vCPUs (AMD EPYC).", "rev-vdW-DF2 single point on a slab in VASP, with Bader's charges by critic2, 8 runs (42 to 43 atoms): 267 to 492 s each on 16 vCPUs (AMD EPYC).", "RPBE, BEEF-vdW and r²SCAN+rVV10 single points on a slab in VASP, 6 runs (42 to 43 atoms): 722 to 1,229 s each on 16 vCPUs (AMD EPYC, Intel Xeon).", "rev-vdW-DF2 test for spin in VASP (42 atoms): 405 s on 16 vCPUs (AMD EPYC).", "rev-vdW-DF2 test for spin, force constants of a guest, and single point without it in VASP, 5 runs (43 atoms): 400 to 1,090 s each on 16 vCPUs (AMD EPYC).", "rev-vdW-DF2 search for a saddle in VASP, with the learned potential PET-MAD choosing the steps, 5 runs (43 atoms): 295 to 517 s each on 16 vCPUs (AMD EPYC, Intel Xeon).", "rev-vdW-DF2 relaxations from a saddle's two sides in VASP, with the learned potential PET-MAD choosing the steps, 2 runs (43 atoms): 297 to 597 s each on 16 vCPUs (AMD EPYC, Intel Xeon).", "rev-vdW-DF2 band between two minima in VASP, with the learned potential PET-MAD choosing the steps, 2 runs (43 atoms): 1,427 to 1,495 s each on 32 vCPUs (AMD EPYC, Intel Xeon).", "rev-vdW-DF2 relaxation of a molecule, and its single points in four functionals, in VASP (2 atoms): 132 s on 16 vCPUs (AMD EPYC)."]}